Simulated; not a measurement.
{"formula": "MoO3", "space_group": "Pna2_1", "property": "point defect", "of": {"defect": "W on Mo's site"}, "method": {"name": "HSE06 supercell at one k-point, with the atoms held where r²SCAN left them after a search in PBEsol, and corrected for its size", "program": "VASP 6.6.1, with our DFT code for the band gap and the permittivities, and pydefect 0.10.1 for the correction", "known_error": "Twelve levels of V to Ni in five semiconductors, none an oxide or halide, lay 0.2 eV too near the valence band on average and up to 0.75; those tests had no 4d or 5d guest."}, "notes": ["Charges from +4 to −2 were calculated, in a supercell of 64 atoms whose images lie 10.6 Å apart. There, at one mean-value k-point, away from Γ, VASP relaxed 21 defect structures with PBEsol, and then, with r²SCAN, the best at each charge that the defect held. A relaxation stops, often at its first step in the second functional, once it is predicted to gain under 4 meV more in the first or 8 meV in the second, and that gain is counted. One that runs out of steps may have up to 50 meV left. The size correction (after Kumagai and Oba) uses a static permittivity of 10 to 125 by axis.", "VASP then ran HSE06 on five of the defect's structures and on the perfect cell, with the atoms held. Those are the states that were stable in r²SCAN or might become so, with any other spin that lay lowest in PBEsol but that neither of the two could hold, and the hybrid hasn't tested any other charge. The valence-band top is the perfect cell's highest level, moved by r²SCAN's step from its k-point to the true top, and the gap of 3.1 eV is HSE06's by our DFT code.", "Where W has a partly filled d or f shell, its levels are less sure, since its structures and spins come from semilocal functionals, and a hybrid too can misplace such a shell.", "An electron that might trap itself beside it wasn't sought. Only the nearest neighbours are listed, so longer bonds may be left out.", "In such a compound of Mo, HSE06's gap may be too wide as well as too narrow, and the levels' depths err with it.", "Spin–orbit coupling is left out, though it is strong in the 5d shell of W, so any level or spin that involves that shell is less sure.", "The remaining notes are on the crystal's structure and ground state.", "The gap in r²SCAN is typically 20 to 30% too narrow, by our tests."], "caution": "Some of these results are doubtful; see the notes after them.", "structure": {"cell": {"a": 5.587, "b": 5.423, "c": 7.163}, "sites": [["Mo", "4a", 0.0834, 0.006, 0], ["O", "4a", 0.0083, 0.9309, 0.2479], ["O", "4a", 0.1987, 0.2867, 0.4594], ["O", "4a", 0.2488, 0.271, 0.0362]], "relaxed_in": "r²SCAN", "starting_structure": "a calculated one from the Materials Project"}, "values": {"host_band_gap_eV": 3.08, "stable_charges": null, "transition_levels": [{"charges": "+3/0", "above_valence_band_eV": null, "below_conduction_band_eV": null}]}, "ground_state": {"method": "r²SCAN", "program": "our DFT code", "energy_above_hull_meV_per_atom": 0, "magnetic_order": "none"}, "notes_on_the_results": {"notes": ["The study in r²SCAN has these doubts. The closed shell at a charge of +2 came out unstable beside a stable open one, from whose structure it wasn't started. So a lower form or spin of it may have been missed, and its energy and levels aren't settled. The hybrid ran only on its structures, so a level beside a charge of +2 isn't settled here either.", "As the Fermi level rises through the gap, the defect's charge seems to go from +3 to 0. (+3/0) isn't settled, and came out 1.14 eV above the valence-band top and 1.94 eV below the conduction-band bottom. It takes more than one electron at once (negative U), and there the charge +2 lies 0.56 eV higher and +1 lies 0.77 eV higher. No negative state was found to be stable in the gap.", "Counting from the valence-band top, the study from r²SCAN's energies, in the same gap, has (+3/0) at 1.00 eV. Not all of that study's levels are settled.", "At a charge of 0, it has 4 O at 1.76 to 1.91 Å, where Mo had 4 O at 1.73 to 1.91 Å. At a charge of +3, with one unpaired electron and 92% of the atoms' spin on two O, it has 5 O at 1.78 to 2.08 Å, where Mo had 4 O at 1.73 to 1.91 Å (of which 1 O is now 2.17 Å away), and lies 0.8 Å off the site, and one O atom has moved 1.1 Å off its site, and two O have formed a bond of 1.34 Å.", "At a charge of +3, HSE06 leaves a force of 1.1 eV/Å, net of any in the perfect cell, on an atom, so that state might gain up to some tenths of an eV by relaxing.", "The remaining notes are on the crystal's structure and ground state.", "The crystal's relaxation began in space group Pc with 16 atoms in the primitive cell, and ended within 0.03 Å of the higher symmetry of space group Pna2_1."]}, "run_times": {"this_property": ["Our DFT code, r²SCAN single point (16 atoms, 48 k-points): 7 s on 4 vCPUs (AMD EPYC).", "Our DFT code, HSE06 single point with band energies (16 atoms, 54 k-points, bands at 3 k-points): 83 s on 16 vCPUs (AMD EPYC).", "Our DFT code, r²SCAN single point with band energies (16 atoms, 96 k-points, bands at 4 k-points): 16 s on 4 vCPUs (AMD EPYC).", "Our DFT code, r²SCAN DFPT Γ-point phonons, permittivity and Born charges with their ground state (16 atoms, 72 k-points, further k-points of its own for the field's response): 53 s on 16 vCPUs (AMD EPYC).", "Our DFT code, r²SCAN DFPT Γ-point phonons with their ground state (16 atoms, 280 k-points): 2.0 min on 16 vCPUs (AMD EPYC).", "pydefect, finite-size charge corrections, 33 runs: 2 to 9 s each on 4 vCPUs (AMD EPYC), summing to 1.8 min.", "Its runs, timed or not, include those on the perfect crystal, and the semilocal search for the defect's structures."]}}